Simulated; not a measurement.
{"formula": "LaTe2", "space_group": "Pma2", "property": "core-level shift in X-ray photoemission", "of": {"line": "Te 3d", "reference": "NiTe₂, in space group 164"}, "method": {"name": "r²SCAN without spin–orbit coupling, with a core electron lifted to the Fermi level on one atom in a supercell of 48 atoms, and the valence electrons relaxed (ΔSCF). Our own script subtracts the reference crystal's result", "program": "VASP 6.6.1", "known_error": "In our tests on 43 lines of metals it missed the measured shifts by 0.3 eV on average, and Pd's and Pt's in intermetallics were about 0.6 too high."}, "notes": ["The sites of Te are numbered as the structure lists them, and a value without a site is the mean over its atoms.", "A positive shift is a higher binding energy than the reference's. The initial-state part is from the level's depth in the ground state, and the screening part is positive where the hole is screened less well than in the reference. Satellites, vibrations and surfaces are left out.", "The level's depth is from the crystal's own cell, and the screening part from two runs of the supercell with the same settings, with the hole and without. There the hole's atom is a species of its own, and the others may have softer PAW files.", "The reference was calculated at its measured structure.", "The remaining notes are on the crystal's structure and ground state.", "A measured crystal that otherwise matches it is reported with a distortion to a lower symmetry, which the calculated one lacks."], "caution": "The crystal's structure or ground state is in some doubt; see the notes after the results.", "structure": {"cell": {"a": 9.173, "b": 4.559, "c": 9.192}, "sites": [["La", "2a", 0, 0, 0], ["La", "2c", 0.25, 0.4763, 0.4528], ["Te", "2a", 0, 0, 0.36], ["Te", "2b", 0, 0.5, 0.7276], ["Te", "2c", 0.25, 0.494, 0.093], ["Te", "2c", 0.25, 0.9426, 0.7262]], "relaxed_in": "r²SCAN+rVV10", "starting_structure": "a calculated one from the Materials Project"}, "values": {"binding_energy_from_the_fermi_level_eV": 572.5, "binding_energy_shift_eV": -0.12, "initial_state_part_eV": -0.65, "screening_part_eV": 0.54, "binding_energy_from_the_fermi_level_by_site_eV": {"Te1": 572.39, "Te2": 572.64, "Te3": 572.39, "Te4": 572.6}, "binding_energy_shift_by_site_eV": {"Te1": -0.23, "Te2": 0.02, "Te3": -0.23, "Te4": -0.02}, "initial_state_part_by_site_eV": {"Te1": -1.11, "Te2": -0.17, "Te3": -1.11, "Te4": -0.22}, "screening_part_by_site_eV": {"Te1": 0.88, "Te2": 0.19, "Te3": 0.88, "Te4": 0.2}, "counted_from": "the Fermi level", "reference_counted_from": "the Fermi level"}, "ground_state": {"method": "r²SCAN+rVV10", "program": "our DFT code", "energy_above_hull_meV_per_atom": 0, "magnetic_order": "none"}, "notes_on_the_results": {"notes": ["The remaining notes are on the crystal's structure and ground state.", "The ground state's bands, in r²SCAN+rVV10, touch or overlap only slightly, and that functional can close a real gap."]}, "run_times": {"this_property": ["VASP, r²SCAN ground state with its core levels, 2 runs: 87 s (3 atoms, 3,757 k-points) and 3.7 min (12 atoms, 224 k-points) on 16 vCPUs.", "VASP, r²SCAN ΔSCF core-level binding energy from a ground state and a core-hole run, 5 runs: from 10 min (54 atoms, 25 k-points) to 42 min (48 atoms, 16 k-points) on 16 vCPUs, summing to 2.0 h.", "Together these used 33 vCPU-hours.", "Its runs, timed or not, include those on its reference."]}}